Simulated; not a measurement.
{"formula": "Ag3CoF6", "space_group": "Immm", "property": "spin–orbit splittings at the band edges", "method": {"name": "r²SCAN with spin–orbit coupling", "program": "dft", "known_error": "In our tests on 11 semiconductors with no atom heavier than tellurium, r²SCAN's split-off energies were typically 5% under the measured ones (in Carrier and Wei, arXiv:cond-mat/0403409), while its gaps are usually too narrow, and its spin splittings have had only one test against measurement (Sakano et al., arXiv:1205.3005)."}, "notes": ["The bands, and so the gap, were made self-consistent with spin–orbit coupling, with no atom moved.", "The crystal has an inversion, which with time reversal keeps every level twofold, so no band's spins are split.", "Coordinates of k are in the reciprocal axes of the conventional cell.", "The remaining notes are on the crystal's structure and ground state.", "r²SCAN+U puts Cu's and Ag's filled d levels too high, so such a compound's gap is typically 1 to 2 eV too narrow, and can close."], "caution": "Some of these results are doubtful; see the notes after them.", "structure": {"cell": {"a": 5.41, "b": 6.255, "c": 8.271}, "sites": [["Ag", "2a", 0, 0, 0], ["Ag", "4j", 0.5, 0, 0.2797], ["Co", "2c", 0.5, 0.5, 0], ["F", "4i", 0, 0, 0.2776], ["F", "8n", 0.2572, 0.295, 0]], "relaxed_in": "r²SCAN+U (U = 2.3 eV on Co)", "starting_structure": "a calculated one from the Open Quantum Materials Database"}, "values": {"r²SCAN_gap_without_the_coupling_eV": 1.26, "r²SCAN_gap_with_the_coupling_eV": 1.23, "valence_top_at": "zone-boundary point k = (0.5, 0.5, 0)", "conduction_bottom_at": "Γ", "valence_spin_splitting_meV": 0, "valence_spin_splitting_coefficient_α_eV_Å": 0, "conduction_spin_splitting_meV": 0, "conduction_spin_splitting_coefficient_α_eV_Å": 0}, "ground_state": {"method": "r²SCAN+U", "program": "dft", "energy_above_hull_meV_per_atom": 92, "magnetic_order": "none"}, "notes_on_the_results": {"notes": ["Without the coupling, the valence edge at the zone-boundary point k = (0.5, 0.5, 0) has three levels within 169 meV. With it, the second pair of levels there lies 94 meV lower than the first, and the third 202 meV lower. The closest fit to one threefold level has a split-off energy of 90 meV, with the reverse of the coupling's sign in p orbitals. That doesn't count as a value, since unrelated levels can fit an energy so far under their spread by chance.", "Without the coupling, the conduction edge isn't a threefold level that lies clear of the other bands, so it gets no split-off energy.", "The remaining notes are on the crystal's structure and ground state.", "The crystal's relaxation began in space group Fm-3m with 10 atoms in the primitive cell, and didn't keep that symmetry.", "The crystal lies 92 meV per atom above another structure of this formula, one from Alexandria in space group P2_1/c."]}, "run_times": {"this_property": ["r²SCAN single point, 2 runs (10 atoms): 3 s (72 k-points) and 5 s (288 k-points) on 4 vCPUs (AMD EPYC).", "r²SCAN single point with band energies, 2 runs (10 atoms, 72 k-points): 5 s (bands at 73 k-points) and 5 s (bands at 9 k-points) on 4 vCPUs (AMD EPYC).", "r²SCAN+SOC single point with band energies (10 atoms, 72 k-points, with a search for the band edges over many further k-points): 11 s on 16 vCPUs (AMD EPYC).", "Together these used 4.1 vCPU-minutes."]}}